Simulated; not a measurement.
{"formula": "UOSeI", "space_group": "R3m", "property": "band gap", "method": {"name": "HSE06, without phonons or spin–orbit coupling", "program": "dft", "known_error": "We have no test on such magnets, and in our tests on four magnetic dioxides of actinides HSE06 missed the measured gap by 0.3 eV on average."}, "notes": ["HSE06 with spin–orbit coupling isn't set up here for magnets.", "Spin–orbit coupling, which is left out, splits a partly filled f shell, and may change this gap markedly.", "The remaining notes are on the crystal's structure and ground state.", "A partly filled 5f shell has several states in r²SCAN, and a calculation can end in one that is up to 0.1 eV per atom above the lowest, with another gap and another ranking of the magnetic orders.", "The ground state's moments on uranium are the spins alone, without the orbital moments that spin–orbit coupling brings. The real moments on uranium, and their order, may be quite different, or they may vanish.", "r²SCAN puts the filled 5f levels of uranium too high and the empty ones too low, so the real gap may be much wider than r²SCAN's, as it was by 1.5 to 2 eV in our tests of three dioxides.", "r²SCAN+rVV10 can choose the wrong magnetic order, or give one to a crystal that really has none."], "caution": "The crystal's structure or ground state is in some doubt; see the notes after the results.", "structure": {"cell": {"a": 3.857, "c": 22.203}, "sites": [["U", "3a", 0, 0, 0], ["O", "3a", 0, 0, 0.3247], ["Se", "3a", 0, 0, 0.7479], ["I", "3a", 0, 0, 0.5573]], "relaxed_in": "r²SCAN+rVV10", "starting_structure": "a calculated one from the Alexandria database"}, "values": {"band_gap_eV": 0.67, "gap_type": null, "least_direct_gap_eV": null, "band_gap_with_spin_orbit_eV": null}, "ground_state": {"method": "r²SCAN+rVV10", "program": "dft", "energy_above_hull_meV_per_atom": 97, "band_gap_eV": 0.08, "band_gap_with_spin_orbit_eV": 0.0, "magnetic_order": "ferromagnetic", "kind_of_order_is_decided_in_this_method": false}, "notes_on_the_results": {"notes": ["Whether the gap is direct is left open, since the calculated cell, of 16 atoms, is nearly 4 copies of a smaller one, whose bands it folds together.", "The remaining notes are on the crystal's structure and ground state.", "The magnetic order is undecided, since the lowest states are too close to rank with confidence.", "A distortion to a lower symmetry shifts atoms by up to 0.03 Å, which is averaged out in the structure that is given."]}, "run_times": {"this_property": ["HSE06 single point with band energies, 5 runs (16 atoms, 3×3×3 k-mesh, spin-polarised): from 15 min to 34 min (both of those: bands at 10 k-points) on 16 vCPUs (Intel Xeon), summing to 2.0 h.", "PBEsol+U single point, 2 runs (16 atoms, 12 k-points, spin-polarised): 87 s to 7.6 min each on 4 vCPUs (Intel Xeon).", "PBEsol+U search for the lowest filling of the orbitals (16 atoms, 12 k-points, spin-polarised, light settings): 5.3 min on 16 vCPUs (Intel Xeon).", "Together these used 35 vCPU-hours."]}}